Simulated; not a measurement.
{"formula": "La2Pt4GaAs3", "space_group": "P-4m2", "property": "relaxed structure and formation energy", "method": {"name": "r²SCAN", "program": "our DFT code", "known_error": "On compounds other than oxides and halides in our tests, it missed measured formation enthalpies by 0.06 eV per atom and volumes by 1.6% on average. Its competing phases and elements may have used any of our builds. Put on one zero, their energies agreed within 0.13 meV per atom in nine of ten, but about one magnetic run in fifty ended in another state."}, "notes": ["A learned potential took the relaxation's first steps, and DFT finished it. No distortion of lower symmetry was looked for, except any that an order of spins or orbitals brings, so the crystal may be unstable against one.", "The values with spin–orbit coupling rest on a further run, with no atom moved. All the others leave it out. In our tests on six compounds, our DFT code and VASP differed by 0.01 eV per atom on average in the coupling's effect on the formation energy.", "The hull is built from a list of measured and predicted phases of these elements, in the same method. Most of those were relaxed by a learned potential and then loosely by DFT, which in a few left the potential's cell as it was.", "In our tests the cohesive energies of 22 transition metals missed by 0.4 eV per atom on average, and a compound carries its elements' errors in proportion.", "The states at the Fermi level are averaged over about 0.1 eV.", "A label such as Pt1 counts that element's sites, in the structure's order.", "Our list of phases has no other structure of this formula, so none was compared."], "structure": {"cell": {"a": 4.398, "c": 10.131}, "sites": [["La", "2g", 0, 0.5, 0.2457], ["Pt", "1a", 0, 0, 0], ["Pt", "1b", 0.5, 0.5, 0], ["Pt", "2g", 0, 0.5, 0.6231], ["Ga", "1c", 0.5, 0.5, 0.5], ["As", "1d", 0, 0, 0.5], ["As", "2g", 0, 0.5, 0.8674]], "relaxed_in": "r²SCAN", "before_relaxation": {"source": "a calculated one from the Alexandria database", "space_group": "P-4m2", "cell": {"a": 4.388, "c": 10.357}, "sites": [["La", "2g", 0, 0.5, 0.2435], ["Pt", "1a", 0, 0, 0], ["Pt", "1b", 0.5, 0.5, 0], ["Pt", "2g", 0, 0.5, 0.6262], ["Ga", "1c", 0.5, 0.5, 0.5], ["As", "1d", 0, 0, 0.5], ["As", "2g", 0, 0.5, 0.8658]]}}, "values": {"formation_energy_eV_per_atom": -1.045, "energy_above_hull_meV_per_atom": 88, "cohesive_energy_eV_per_atom": 5.25, "band_gap_eV": 0.0, "states_at_fermi_level_per_eV_per_atom": 0.37, "unenhanced_sommerfeld_coefficient_mJ_per_K2_per_mol_of_atoms": 0.88, "density_g_per_cm3": 11.46, "volume_Å3_per_atom": 19.6, "magnetic_order": "none", "formation_energy_with_spin_orbit_eV_per_atom": -1.024, "band_gap_with_spin_orbit_eV": 0.0, "states_at_fermi_level_with_spin_orbit_per_eV_per_atom": 0.39, "dimensions_of_bonding": 3, "is_polar": false, "nearest_neighbours_Å": {"Pt–As": 2.48, "Pt–Ga": 2.53, "La–As": 3.31}, "neighbours": {"La": "6 As (4 at 3.31 and 2 at 3.39 Å), 8 Pt (4 at 3.32 and 4 at 3.38 Å) and 2 Ga at 3.39 Å [LaAs₆ trigonal prism; 1 more As at 3.83 Å]", "Pt1 and Pt2": "4 As at 2.58 Å, 4 Pt at 3.11 Å and 4 La at 3.32 Å [PtAs₄ tetrahedron, angles 106 to 117°]", "Pt3": "3 As (1 at 2.48 and 2 at 2.53 Å), 2 Ga at 2.53 Å and 4 La at 3.38 Å", "Ga": "4 Pt at 2.53 Å, 4 As at 3.11 Å and 4 La at 3.39 Å", "As1": "4 Pt at 2.53 Å, 4 Ga at 3.11 Å and 4 La at 3.39 Å", "As2": "5 Pt (1 at 2.48 and 4 at 2.58 Å) and 4 La at 3.31 Å"}, "lowest_mixture_of_other_formulas": [{"formula": "LaPtAs", "space_group": "P6_3/mmc", "share_of_atoms": 0.54, "formation_energy_eV_per_atom": -1.473, "structure_is_by_analogy": true}, {"formula": "PtAs2", "space_group": "Pa-3", "share_of_atoms": 0.18, "formation_energy_eV_per_atom": -0.592, "structure_is_from": "the Materials Project"}, {"formula": "PtGa", "space_group": "P6_3/mmc", "share_of_atoms": 0.16, "formation_energy_eV_per_atom": -0.708, "structure_is_from": "Alexandria"}, {"formula": "LaPt4Ga", "space_group": "Cmmm", "share_of_atoms": 0.12, "formation_energy_eV_per_atom": -0.981, "structure_is_by_analogy": true}], "energy_above_that_mixture_meV_per_atom": 88}, "notes_on_the_results": {"notes": ["Through its 6 As, La shares faces with 2 La, edges with 2 La, 9 Pt and 2 Ga, and corners with 8 La (La–As–La 125 to 140°), 10 Pt and 4 Ga. Through their 4 As, Pt1 and Pt2 each share edges with 4 La and 4 Pt, and corners with 8 La and 8 Pt (Pt–As–Pt 117 to 121°). Through its 3 As, Pt3 shares edges with 5 La and 2 Ga, and corners with 2 La, 10 Pt (Pt–As–Pt 104 to 121°) and 4 Ga. Through its 4 As, Ga shares edges with 4 La, 4 Pt and 4 Ga, and corners with 8 La, 8 Pt and 4 Ga (Ga–As–Ga 180°).", "The formation energy is relative to double hcp La, fcc Pt, α-Ga and black As (not its usual form).", "No lower state came from starting with parallel or opposed spins."]}, "run_times": {"relaxation_and_ground_state": ["The learned potential PET-MAD, first guess at the structure, which DFT may not use (10 atoms): 11 s on 4 vCPUs (AMD EPYC).", "Our DFT code, r²SCAN single point, 9 runs (10 atoms): from 9 s (196 k-points, light settings) to 28 s (432 k-points) on 4 vCPUs (AMD EPYC), summing to 2.6 min.", "Our DFT code, r²SCAN single point, 3 runs (20 atoms, spin-polarised, light settings): from 15 s (96 k-points) to 26 s (128 k-points) on 16 vCPUs (AMD EPYC), summing to 60 s.", "Our DFT code, r²SCAN relaxation (10 atoms, 196 k-points, 5 steps): 22 s on 4 vCPUs (AMD EPYC).", "Our DFT code, r²SCAN relaxation (10 atoms, 432 k-points, 4 steps): 17 s on 16 vCPUs (AMD EPYC).", "Our DFT code, r²SCAN single point with band energies (10 atoms, 256 k-points, bands at 115 k-points): 10 s on 16 vCPUs (AMD EPYC).", "Our DFT code, r²SCAN single point with density of states (10 atoms, 147 k-points, 1,176-point k-mesh for the density of states): 7 s on 16 vCPUs (AMD EPYC).", "Our DFT code, r²SCAN+SOC single point with density of states (10 atoms, 147 k-points, 1,176-point k-mesh for the density of states): 23 s on 16 vCPUs (AMD EPYC).", "Together these used 44 vCPU-minutes."]}}